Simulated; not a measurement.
{"material": "A free film of polar orthorhombic (Pca2₁) ZrO2 with (001) faces, 8 layers of cations thick, at its crystal's own lattice, bare", "series": ["A free film of polar orthorhombic (Pca2₁) ZrO2 with (001) faces, at its crystal's own lattice, bare. What changes is the thickness.", "A free film of a compound in the phase polar orthorhombic (Pca2₁) with (001) faces, 8 layers of cations thick, at its crystal's own lattice, bare. What changes is the compound.", "A free film of ZrO2 with faces that come from the fluorite cube's {100}, 8 layers of cations thick, at its crystal's own lattice, bare. What changes is the phase and its face.", "A free film of polar orthorhombic (Pca2₁) ZrO2 with (001) faces, 8 layers of cations thick, bare. What changes is the strain.", "A free film of polar orthorhombic (Pca2₁) ZrO2 with (001) faces, 8 layers of cations thick, at its crystal's own lattice. What changes is what cancels the polarisation's bound charge.", "A free film of polar orthorhombic (Pca2₁) ZrO2 with (001) faces, 8 layers of cations thick, at its crystal's own lattice, with both faces ended alike. What changes is the ending."], "method": "Plane-wave PAW DFT in VASP 6.6.1, with static nuclei and a 600 eV cutoff, on a neutral periodic film of Zr16O32 with 14 Å of vacuum and a dipole correction. It was cut from the crystal's r²SCAN+rVV10 structure (indexed on a cell of 5.273, 5.062 and 5.085 Å at 90.0°, 90.0° and 90.0°), with a face of 5.062 × 5.273 Å at 90.0°. Energies are on a 2×2 k-mesh that is shifted off Γ. Levels are on a 2×2 one with Γ, which can miss a band's edge, and so are HSE06's energies, as differences from r²SCAN+rVV10's. One-shot HSE06 is HSE06's energy and levels on r²SCAN+rVV10's orbitals, without self-consistency. There is no vibrational energy, substrate or electrode. The learned potential PET-MAD, with an electrostatic term of ours, relaxed 313 arrangements of a face on 1 cut between the layers of cations, with the inside held, and then 51 whole films. It also relaxed 3 starts made from the forms that like films take at another thickness or strain, in a smaller cell or in a like compound. This film comes from such a start. With steps from PET-MAD, r²SCAN+rVV10 relaxed 6 structures, and this is the lowest. The others ended +0.47, +1.05, +1.10, +1.10 and +1.10 eV from it. One that only DFT keeps may have little or no barrier against leaving its phase. No larger cell was searched, and no other phase unless this film or a like one fell into it. Every atom was free, with no symmetry. The other functionals' values are single points on that structure and on its crystal's. By our own marks, a film keeps its phase if at most a twentieth of its middle layers' bonds break, as few are new, and as vectors they lie within 0.35 Å of the crystal's on average. A bond that moves by over 1.2 Å counts as broken.", "known_errors": ["r²SCAN+rVV10's bare surface energies, as means over Wulff shapes, against 17 measured on oxides, nearly all by calorimetry on powders: 28% off on average (our mark is 25%), and 7 are too large in size; the changes between them are 79% off (mark 50%), and 37 of 49 go the right way. This missed our marks. The measurements disagree too: monoclinic ZrO2 has 3.45 J/m² by its heat of solution (Radha et al., 2009), and 1.93 by that of adsorbing water (Drazin and Castro, 2015).", "r²SCAN+rVV10's shifts of the outer atoms, against 18 from diffraction on TiO2, Al2O3, MgO and ZnO: 64% off on average (our mark is 40%), and 12 are too large in size; 16 of 18 have the right sign. This missed our marks.", "The crystals' ionisation energies in HSE06, one-shot or self-consistent, against 9 from photoemission on oxides and GaN: 7% off on average (our mark is 10%), and 3 are too large in size; the changes between them are 71% off (mark 50%), and 24 of 27 go the right way. This missed our marks.", "A search with twice the effort, from another seed, found a lower form, by over 0.02 J/m², in 0 of 40 bare films that keep their phase. The largest gain was 0.00 J/m², or 0% of their mean surface energy.", "The records give the forms so found, but a film with no such start may have missed as much.", "In PBEsol, Quantum ESPRESSO's energies for each area differ from VASP's by 1.1% on average, in 82 of our bare films.", "On average over the 319 of our bare ZrO2 films that had both, one-shot HSE06 differs from self-consistent HSE06 by 0.2% in the energy for each area, +0.05 eV (+0.6%) in the ionisation energy and +0.12 eV (+2.4%) in the gap."], "doubts": ["Some of these results are doubtful; see the notes after them."], "thickness_at_the_crystal's_density_nm": 2.03, "r²SCAN+rVV10_phase": "Of the 70 bonds that its middle has as cut, it has broken 10, and it has made 5 new. As vectors they lie 0.55 Å from the crystal's. The coordination there is 6.6. So it has left its phase, as it was cut. Of the compound's crystals that we calculated, each turned and strained to fit, the nearest to its middle is monoclinic (P2₁/c), with the atoms a root-mean-square 0.05 Å off, and the next is non-polar orthorhombic (Pbcn), at 0.39 Å.", "energies": {"about": "The film's energy over that of its crystal, for the area of its two faces, so it's their mean.", "excess_energy_J_per_m2": {"r²SCAN+rVV10": 1.691, "r²SCAN": 1.381, "PBEsol": 1.317, "LDA": 1.647, "one-shot HSE06": 1.216, "HSE06": 1.215, "spread_as_percent_of_the_main_value": 28}, "the_compound's_usual_phase": "monoclinic (P2₁/c)", "the_film's_energy_over_that_phase's_crystal_meV_per_cation": {"r²SCAN+rVV10": 387.0, "r²SCAN": 337.5, "PBEsol": 326.7, "LDA": 383.0, "one-shot HSE06": 315.5, "HSE06": 315.6}, "its_own_crystal's_part_of_that_meV_per_cation": {"r²SCAN+rVV10": 34.8, "r²SCAN": 50.0, "PBEsol": 52.3, "LDA": 40.1, "one-shot HSE06": 62.4, "HSE06": 62.7}}, "r²SCAN+rVV10_stress": {"about": "The film's stress beyond its crystal's, as the mean of its two faces. It's positive where a face would shrink, and x is along the cell's first axis.", "excess_stress_N_per_m": {"xx": 0.23, "yy": 4.46, "xy": -5.08}}, "r²SCAN+rVV10_polarisation": {"the_crystal's_bound_charge_by_formal_charges": "0.91 e on each face of the cell (55 μC/cm²), positive on the bottom"}, "levels_eV": {"the_top's_vacuum_over_the_bottom's": {"r²SCAN+rVV10": 0.0, "r²SCAN": 0.0, "PBEsol": 0.0, "LDA": 0.0, "HSE06": 0.0}, "about_the_edges": "Against the vacuum beside each face. The film's own edges are its last filled and first empty levels, wherever in the film they lie.", "the_film's_own_edges": {"r²SCAN+rVV10": {"top": {"ionisation_energy": 7.33, "electron_affinity": 3.39}, "bottom": {"ionisation_energy": 7.33, "electron_affinity": 3.39}, "gap": 3.94}, "one-shot HSE06": {"top": {"ionisation_energy": 8.09, "electron_affinity": 2.95}, "bottom": {"ionisation_energy": 8.09, "electron_affinity": 2.95}, "gap": 5.14}, "HSE06": {"top": {"ionisation_energy": 8.03, "electron_affinity": 3.01}, "bottom": {"ionisation_energy": 8.03, "electron_affinity": 3.01}, "gap": 5.02}}}, "r²SCAN+rVV10_structure": {"about": "Coordinations are Hoppe's effective ones, with their weighted bond lengths. An anion's charge is Bader's, with its hydrogens'. A face's anions are those down to 1.2 Å under its outer layer of cations.", "space_group_within_0.05_A": "P-1", "its_cut_leaves_two_like_faces": false, "the_crystal": {"coordination": 6.8, "bond_A": 2.148, "bader_charge_e": 2.68, "anions": ["4 O on 3 cations at 2.12 Å, -1.33 e", "4 O on 4 cations at 2.19 Å, -1.35 e"]}, "layers_of_cations_from_the_top": {"coordination": [4.9, 6.3, 6.6, 6.7, 6.7, 6.6, 6.3, 4.9], "bond_A": [2.067, 2.13, 2.138, 2.14, 2.14, 2.138, 2.13, 2.067], "bader_charge_e": [2.6, 2.67, 2.67, 2.67, 2.67, 2.67, 2.67, 2.6]}, "spacings_between_them_A": [2.657, 2.642, 2.629, 2.625, 2.629, 2.642, 2.657], "their_changes_from_the_crystal's_percent": [4.5, 3.9, 3.4, 3.3, 3.4, 3.9, 4.5], "each_face's_anions_and_any_foreign_ones_inside": {"top": ["2 O on 2 cations at 2.04 Å, -1.28 e", "1 O on 3 cations at 2.06 Å, -1.28 e", "1 O on 4 cations at 2.25 Å, -1.38 e"], "bottom": ["2 O on 2 cations at 2.04 Å, -1.28 e", "1 O on 3 cations at 2.06 Å, -1.28 e", "1 O on 4 cations at 2.25 Å, -1.38 e"]}, "cell_A": [[5.062, 0.0, 0.0], [0.0, 5.273, 0.0], [0.0, 0.0, 34.6]], "fractional_positions": {"O": "0.2199 0.2932 0.7972; 0.7721 0.8073 0.7863; 0.6994 0.3003 0.7490; 0.3076 0.7478 0.7370; 0.2317 0.2315 0.7226; 0.8540 0.6702 0.7061; 0.7525 0.1724 0.6743; 0.3896 0.7455 0.6572; 0.2952 0.2613 0.6479; 0.9370 0.8339 0.6284; 0.8249 0.3361 0.5995; 0.4700 0.7570 0.5798; 0.3711 0.2402 0.5724; 0.0191 0.6604 0.5516; 0.9010 0.1599 0.5242; 0.5495 0.7415 0.5035; 0.4496 0.2588 0.4965; 0.0981 0.8404 0.4758; 0.9800 0.3398 0.4484; 0.6279 0.7600 0.4276; 0.5290 0.2432 0.4202; 0.1742 0.6640 0.4005; 0.0620 0.1661 0.3716; 0.7038 0.7388 0.3521; 0.6094 0.2547 0.3428; 0.2466 0.8278 0.3257; 0.1449 0.3299 0.2939; 0.7674 0.7685 0.2774; 0.6914 0.2522 0.2630; 0.2997 0.6996 0.2510; 0.2268 0.1927 0.2138; 0.7792 0.7069 0.2028", "Zr": "0.4583 0.0477 0.7705; 0.9981 0.5335 0.7636; 0.5203 0.4554 0.6955; 0.0803 0.9551 0.6850; 0.5977 0.0445 0.6196; 0.1634 0.5423 0.6082; 0.6766 0.4568 0.5437; 0.2432 0.9573 0.5322; 0.7559 0.0430 0.4678; 0.3225 0.5434 0.4563; 0.8356 0.4579 0.3918; 0.4013 0.9557 0.3804; 0.9186 0.0450 0.3150; 0.4787 0.5447 0.3045; 0.0009 0.4665 0.2364; 0.5407 0.9523 0.2295"}}, "notes_on_the_results": {"doubts": ["This film has left the phase that it was cut from, so its values are those of the lowest form that was found, and its energy for each area isn't that phase's surface energy. "]}, "run_times": ["a crystal's r²SCAN+rVV10 relaxation in VASP, with steps from PET-MAD, 10 runs (12 to 24 atoms): 274 to 1,537 s each on 16 vCPUs (AMD EPYC, Intel Xeon).", "a search of the faces with the learned potential PET-MAD, 2 runs (48 atoms): 210 to 741 s each on 16 vCPUs (Intel Xeon).", "a film's r²SCAN+rVV10 relaxation in VASP, with steps from PET-MAD, 13 runs (48 atoms): 964 to 4,267 s each on 16 vCPUs (AMD EPYC, Intel Xeon).", "relaxations with the learned potential PET-MAD (48 atoms): 62 s on 8 vCPUs (Intel Xeon).", "a film's single points in VASP, in r²SCAN+rVV10, r²SCAN, PBEsol and the LDA, with Bader's charges by critic2 (48 atoms): 1,200 s on 16 vCPUs (AMD EPYC).", "a film's one-shot HSE06 single point in VASP, after one in r²SCAN+rVV10 (48 atoms): 551 s on 16 vCPUs (Intel Xeon).", "a film's HSE06 single point in VASP, after one in r²SCAN+rVV10 (48 atoms): 4,694 s on 32 vCPUs (AMD EPYC).", "a crystal's single points in VASP, in r²SCAN+rVV10, r²SCAN, PBEsol and the LDA, with Bader's charges by critic2 (12 atoms): 222 s on 8 vCPUs (AMD EPYC).", "a crystal's one-shot HSE06 single point in VASP, after one in r²SCAN+rVV10, 3 runs (12 atoms): 152 to 197 s each on 8 vCPUs (AMD EPYC).", "a crystal's HSE06 single point in VASP, after one in r²SCAN+rVV10 (12 atoms): 718 s on 16 vCPUs (AMD EPYC).", "a crystal's single points in VASP, in r²SCAN+rVV10, r²SCAN, PBEsol and the LDA, with Bader's charges by critic2, 2 runs (12 atoms): 179 to 240 s each on 16 vCPUs (AMD EPYC).", "a crystal's HSE06 single point in VASP, after one in r²SCAN+rVV10, 2 runs (12 atoms): 1,148 to 1,197 s each on 32 vCPUs (AMD EPYC).", "a crystal's r²SCAN+rVV10 relaxation in VASP, with steps from PET-MAD, 2 runs (12 atoms): 330 to 446 s each on 8 vCPUs (Intel Xeon)."]}